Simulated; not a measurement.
{"formula": "ScRu4B4", "space_group": "I4_1/acd", "property": "optical response and colour of a metal", "method": {"name": "r²SCAN", "program": "dft", "known_error": "In our tests on 21 metals, its reflectance near 633 nm missed the measured one by 4 percentage points in the median, but by 19 to 28 in copper, TiN and AuAl₂, and in an earlier test by 38 in VN."}, "notes": ["The spectrum is that of independent particles, without local fields or spin–orbit coupling. The free electrons' damping isn't calculated, but taken as 0.1 eV. The transitions between bands are smeared by 0.1 eV, and their lifetimes, which would smooth peaks and dips, are left out.", "A reflectance is a flat surface's at normal incidence, and the colour is that of its mirror reflection in daylight. They and ε are means over polarisations. The film is free-standing and has that mean ε, and the sunlight is AM1.5G. The sphere is far smaller than the wavelength, and a value for a range is a mean over photon energy.", "The lowest plasmon is taken as the first energy at which ε₁ rises through zero with an ε₂ under 2, or under 5 if that zero is sharp."], "values": {"unscreened_plasma_energy_of_free_electrons_eV": 2.02, "least_unscreened_plasma_energy_over_polarisations_eV": 1.81, "polarisation_of_plasmon_and_onset": "across c", "lowest_plasmon_eV": null, "interband_onset_eV": null, "reflectance_percent": {"450 nm": 54, "550 nm": 56, "633 nm": 57, "650 nm": 57}, "permittivity_at_633_nm": {"ε1": 7.3, "ε2": 29}, "interband_ε2": {"0.5 eV": 32, "0.75 eV": 19, "1 eV": 36, "1.25 eV": 34, "1.5 eV": 31, "2 eV": 28, "3 eV": 19, "5 eV": 9.7}, "colour_CIELAB": {"L*": 80, "a*": 0, "b*": 2, "C*": 2}, "sunlight_absorbed_by_an_opaque_piece_percent": 44, "daylight_through_a_10_nm_film_percent": 16, "width_of_hyperbolic_range_eV": 0.0, "absorption_of_a_small_sphere_in_water_um2_per_um3": {"400 to 700 nm": 11, "700 to 1350 nm": 3.3}, "mean_interband_ε2_from_800_to_2500_nm": 29}, "structure": {"origin_choice": 2, "cell": {"a": 7.345, "c": 14.906}, "sites": [["Sc", "8b", 0, 0.25, 0.125], ["Ru", "32g", 0.1145, 0.0961, 0.4365], ["B", "32g", 0.1362, 0.0812, 0.2939]], "relaxed_in": "r²SCAN", "starting_structure": "a calculated one from the Materials Project"}, "ground_state": {"method": "r²SCAN", "program": "dft", "energy_above_hull_meV_per_atom": 61, "magnetic_order": "none"}, "notes_on_the_results": {"notes": ["The free electrons' plasma energy is 2.02 eV (2.1 across c and 1.8 along c). The plasmon is given for light polarised across c, where the crystal conducts best. That polarisation's ε₁ first rises through zero at 0.55 eV, but with an ε₂ of 26 that is too damped to count as a plasmon. That polarisation has no plasmon up to 24 eV.", "Up to 8 eV, the mean ε₂ of the transitions between bands has a local peak of 39 at 1.1 eV. For light polarised across c, the ε₂ of the transitions between bands is already over 1 at 0.3 eV, the lowest energy that is looked at, so no onset is given.", "At 633 nm, depending on the polarisation, it reflects 56% across c and 58% along c, a contrast of 2 points.", "The absorption of a small sphere of it in water has no strong, clear peak between 0.5 and 5 eV, but rises to 49 μm² per μm³ by 5 eV. The sphere's plasmon needs ε₁ near −3.5 and a small ε₂.", "From 5.79 eV to 6.78 eV, ε₁ is negative for one polarisation and positive for another, and that is the widest of several such stretches. But to count as hyperbolic it has to be larger in size than ε₂ in both, and no such range is 0.05 eV wide. Within that stretch it comes nearest at 6.40 eV, where ε is −1.5 + 8.5i across c and 0.86 + 8.0i along c."]}, "run_times": {"this_property": ["r²SCAN single point with independent-particle optics (36 atoms, 147 k-points, 231 empty bands): 31 min on 16 vCPUs (AMD EPYC)."]}}